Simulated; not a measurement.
{"formula": "Hf2Mn", "space_group": "P-3m1", "property": "relaxed structure and formation energy", "method": {"name": "r²SCAN", "program": "dft", "known_error": "On magnetic metals in our tests, it missed measured formation enthalpies by 0.08 eV per atom and volumes by 2% on average."}, "notes": ["The values with spin–orbit coupling rest on a further run, with no atom moved and the spins started along c. All the others leave it out.", "The hull is built from a list of measured and predicted phases of these elements, in the same method. Most of those were relaxed by a learned potential and then loosely by DFT, which in a few left the potential's cell as it was.", "In our tests the cohesive energies of 22 transition metals missed by 0.4 eV per atom on average, and a compound carries its elements' errors in proportion.", "The states at the Fermi level are averaged over about 0.1 eV.", "The formation energy is relative to hcp Hf and antiferromagnetic δ-Mn (lower in r²SCAN than its usual form).", "r²SCAN can give a metal moments that are too large, or that the real one lacks, and can choose the wrong order.", "r²SCAN's large moments on Mn made several metals' volumes over 5% too large in our tests."], "values": {"formation_energy_eV_per_atom": 0.087, "energy_above_hull_meV_per_atom": 182, "cohesive_energy_eV_per_atom": 5.23, "band_gap_eV": 0.0, "states_at_fermi_level_per_eV_per_atom": 0.39, "unenhanced_sommerfeld_coefficient_mJ_per_K2_per_mol_of_atoms": 0.91, "density_g_per_cm3": 11.74, "volume_Å3_per_atom": 19.42, "magnetic_order": "antiferromagnetic", "kind_of_order_is_decided_in_this_method": true, "net_moment_μB_per_formula_unit": 0.0, "formation_energy_with_spin_orbit_eV_per_atom": 0.084, "band_gap_with_spin_orbit_eV": 0.0, "states_at_fermi_level_with_spin_orbit_per_eV_per_atom": 0.4, "dimensions_of_bonding": 3, "is_polar": false, "nearest_neighbours_Å": {"Hf–Mn": 2.84}, "neighbours": {"Hf": "3 Mn at 2.84 Å and 8 Hf (2 at 3.04, 3 at 3.05 and 3 at 3.17 Å)", "Mn": "6 Hf at 2.84 Å and 2 Mn at 3.04 Å"}, "lowest_mixture_of_other_formulas": [{"formula": "HfMn2", "space_group": "P6_3/mmc", "share_of_atoms": 0.5, "formation_energy_eV_per_atom": -0.192, "structure_is_from": "the Materials Project"}, {"formula": "Hf", "share_of_atoms": 0.5}], "energy_above_that_mixture_meV_per_atom": 182}, "structure": {"cell": {"a": 4.702, "c": 3.043}, "sites": [["Hf", "2d", "1/3", "2/3", 0.2701], ["Mn", "1a", 0, 0, 0]], "relaxed_in": "r²SCAN", "before_relaxation": {"source": "a guess, made by putting other elements into a known structure and scaling its cell", "space_group": "P-3m1", "cell": {"a": 4.544, "c": 2.948}, "sites": [["Hf", "2d", "1/3", "2/3", 0.2962], ["Mn", "1a", 0, 0, 0]]}}, "notes_on_the_results": {"notes": ["DFT reaches this structure both by itself and after a learned potential has taken the relaxation's first steps. No distortion of lower symmetry was looked for, except any that an order of spins or orbitals brings, so the crystal may be unstable against one.", "Another structure of this formula, one from the Materials Project in space group Fd-3m, lies 145 meV per atom below the crystal. That structure has a formation energy of −0.058 eV per atom and 19.2 Å³ per atom, and is listed with 24 atoms in its primitive cell. On its own mesh of k-points, that structure's gap is zero in r²SCAN (a full calculation may find another magnetic order). The Materials Project or the COD lists a sample in that space group."]}, "run_times": {"relaxation_and_ground_state": ["The learned potential PET-OMat, first guess at the structure, which DFT may not use (3 atoms): 7 s on 4 vCPUs (Intel Xeon).", "r²SCAN single point, 9 runs (spin-polarised): from 7 s (3 atoms, 189 k-points) to 64 s (6 atoms, 525 k-points, light settings) on 4 vCPUs, summing to 3.6 min.", "r²SCAN single point, 4 runs (spin-polarised, light settings): from 11 s (12 atoms, 243 k-points) to 44 s (12 atoms, 288 k-points) on 16 vCPUs, summing to 1.9 min.", "r²SCAN relaxation, with its SCF unconverged (3 atoms, 900 k-points, spin-polarised, 4 steps): 1.8 min on 4 vCPUs (AMD EPYC).", "r²SCAN relaxation, 3 runs (spin-polarised): from 79 s (3 atoms, 4,224 k-points, 7 steps) to 2.2 min (3 atoms, 900 k-points, 10 steps) on 16 vCPUs (AMD EPYC), summing to 5.1 min.", "r²SCAN relaxation, 2 runs (3 atoms, spin-polarised): 24 s (288 k-points, 5 steps) and 87 s (768 k-points, 4 steps) on 4 vCPUs.", "r²SCAN single point with band energies (6 atoms, 864 k-points, bands at 227 k-points, spin-polarised): 48 s on 16 vCPUs (Intel Xeon).", "r²SCAN single point with density of states (6 atoms, 144 k-points, 1,152-point k-mesh for the density of states, spin-polarised): 24 s on 4 vCPUs (AMD EPYC).", "r²SCAN+SOC single point with density of states (6 atoms, 144 k-points, 1,152-point k-mesh for the density of states): 43 s on 16 vCPUs (AMD EPYC).", "Together these used 2.8 vCPU-hours."]}}